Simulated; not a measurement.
{"formula": "V3Au2", "space_group": "I4/mmm", "property": "phonon-limited electrical resistivity", "method": {"name": "An attempt at harmonic phonons and their coupling to the electrons by linear response in r²SCAN, without spin–orbit coupling, and then at the Boltzmann equation, whose result our own script scales to the converged plasma energy", "program": "dft", "known_error": "In our tests it gave 0.35 to 1.6 times the measured resistivities of 37 compounds, and typically 0.85 times."}, "notes": ["Its metals are perfectly ordered here, and a real alloy of them may not be. The resistivity is the ordered model's. Scattering by disorder is left out, and can far outweigh the phonons', so the disordered alloy's may be many times higher.", "Spin fluctuations are left out, and if they are strong here they would add to the resistivity. Spin–orbit coupling is left out, which may matter with Au.", "The remaining notes are on the crystal's structure and ground state.", "r²SCAN can give a metal moments that are too large, or that the real one lacks, and can choose the wrong order."], "caution": "Some of these results are doubtful; see the notes after them.", "values": {"resistivity_300K_microohm_cm": null}, "structure": {"cell": {"a": 3.114, "c": 15.664}, "sites": [["V", "2a", 0, 0, 0], ["V", "4e", 0, 0, 0.4126], ["Au", "4e", 0, 0, 0.1897]], "relaxed_in": "r²SCAN", "starting_structure": "a calculated one from the Open Quantum Materials Database"}, "ground_state": {"method": "r²SCAN", "program": "dft", "energy_above_hull_meV_per_atom": 16, "magnetic_order": "antiferromagnetic"}, "notes_on_the_results": {"notes": ["No value is given. The ground state has moments, which a run in PBEsol didn't keep, and this calculation is of the crystal without them.", "The run's numbers follow all the same. They may be far off.", "The DFT code relaxed the crystal again in r²SCAN, where its volume is 2.3% smaller. Linear response gave its harmonic phonons and their coupling to the electrons, on a mesh that stands for a supercell 13 Å wide. The electrons' smearing of 0.4 eV, with which the phonons were calculated, can hide a weak charge-density wave. For the sums over the Fermi surface, the phonons and their coupling were interpolated onto a much denser mesh.", "By the Boltzmann equation, phonons give a perfect crystal 29.6 μΩ cm at 300 K, as the inverse of its mean conductivity. It is 25.2 in the plane of a and b, and 45.2 along c.", "Carriers, in r²SCAN: a plasma energy of 4.28 eV, 0.73 states per eV per atom at the Fermi level, and a root mean square speed of 0.38 × 10⁶ m/s. The plasma energy is a root mean square over directions. It is 4.63 in the plane of a and b, and 3.46 along c.", "Scattering: λ = 0.51, and λ_tr = 0.48 with each collision counted by how much it turns the current. Half of λ_tr comes from phonons under 23.6 meV. The lifetime, by Drude's formula, is 9.04 fs.", "In μΩ cm, the resistivity is 1207 λ_tr over the square of the plasma energy in eV, times 0.94 for how fully 300 K excites the phonons, and times 0.99 for the rest: the current favours the states that scatter least, and the bands change within kT of the Fermi level. With only the temperature and the phonons' excitation changed, as in Ziman's formula, it rises by 0.374% per K at 300 K, and falls to 4.09 μΩ cm at 77 K, where that formula errs high. Half of the resistivity at 77 K comes from phonons under 10.3 meV.", "The mean free path, weighted by the current, is 4.12 nm. A square wire 8 nm wide along a, the best of three directions at right angles, would have 34.8 μΩ cm, if its walls scatter every electron diffusely. Wires in other directions may differ: in our two tests on cubic metals, they gave up to 7% more in NiAl, and about twice as much in ReO₃.", "By Drude's formula, the resistivity is scaled from the plasma energy on the Fermi surface's mesh to the converged one. The mean free path isn't scaled, and its change with the mesh isn't given. With an eighth of the points on the mesh for the Fermi surface, the resistivity comes out within 1%, and the wire's differs by under 1%. The full mesh's density of states is within 3% of the converged one. The phonons' own mesh wasn't refined. The phonons were calculated directly at none of the wavevectors that would double the primitive cell, so an instability there could be missed."]}, "run_times": {"this_property": ["r²SCAN single point, 2 runs (5 atoms): 7 s (100 k-points) and 9 s (1,152 k-points) on 4 vCPUs (Intel Xeon).", "r²SCAN relaxation (5 atoms, 576 k-points, 7 steps): 22 s on 4 vCPUs (Intel Xeon).", "r²SCAN DFPT electron–phonon coupling with its ground state, Boltzmann resistivity and Eliashberg equations (5 atoms, 200 k-points, 25-point q-mesh, 5,400-point fine k- and q-mesh): 50 min on 16 vCPUs (Intel Xeon).", "Together these used 13 vCPU-hours."]}}